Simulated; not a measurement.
{"formula": "Cs2Zn3NpF12", "space_group": "R-3m", "property": "band gap", "method": {"name": "HSE06, without phonons or spin–orbit coupling", "program": "dft", "known_error": "We have no test on such magnets, and in our tests on four magnetic dioxides of actinides HSE06 missed the measured gap by 0.3 eV on average."}, "notes": ["Spin–orbit coupling, which is left out, splits a partly filled f shell, and may change this gap markedly.", "Coordinates of k are in the reciprocal axes of the conventional cell.", "The remaining notes are on the crystal's structure and ground state.", "A partly filled 5f shell has several states in r²SCAN, and a calculation can end in one that is up to 0.1 eV per atom above the lowest, with another gap and another ranking of the magnetic orders.", "The ground state's moments on neptunium are the spins alone, without the orbital moments that spin–orbit coupling brings. The real moments on neptunium, and their order, may be quite different, or they may vanish.", "r²SCAN puts the filled 5f levels of neptunium too high and the empty ones too low, so the real gap may be much wider than r²SCAN's, as it was by 1.5 to 2 eV in our tests of three dioxides.", "r²SCAN can choose the wrong magnetic order, or give one to a crystal that really has none."], "caution": "Some of these results are doubtful; see the notes after them.", "values": {"band_gap_eV": 4.1, "gap_type": "direct", "valence_top_at": "Γ", "conduction_bottom_at": "Γ", "least_direct_gap_eV": 4.1, "band_gap_with_spin_orbit_eV": null}, "structure": {"cell": {"a": 7.475, "c": 19.408}, "sites": [["Cs", "6c", 0, 0, 0.4009], ["Zn", "9d", 0.5, 0, 0.5], ["Np", "3a", 0, 0, 0], ["F", "18h", 0.1298, 0.8702, 0.1731], ["F", "18h", 0.145, 0.855, 0.9433]], "relaxed_in": "r²SCAN", "starting_structure": "a calculated one from the Alexandria database"}, "ground_state": {"method": "r²SCAN", "program": "dft", "energy_above_hull_meV_per_atom": 38, "band_gap_eV": 1.68, "band_gap_with_spin_orbit_eV": 1.86, "magnetic_order": "ferromagnetic", "kind_of_order_is_decided_in_this_method": false}, "notes_on_the_results": {"notes": ["Both edges belong to the majority spin.", "The valence bands are as high at the zone-boundary point k = (0, 0, 1.5), to within 0.01 eV.", "HSE06's state is the lower of two that were found with the d or f orbitals filled differently, by 8 meV per atom.", "HSE06 with spin–orbit coupling isn't set up here for magnets. The change that the coupling makes in r²SCAN would leave a gap of 4.28 eV, but what it does to this partly filled shell there needn't hold in HSE06.", "The remaining notes are on the crystal's structure and ground state.", "The magnetic order is undecided, since the lowest states are too close to rank with confidence. The spins lie 7.5 Å or more apart and hardly couple, so they would be paramagnetic at all but the lowest temperatures."]}, "run_times": {"this_property": ["HSE06 single point with band energies, 2 runs (18 atoms, 3×3×3 k-mesh, bands at 5 k-points, spin-polarised): 2.0 to 2.2 min each on 16 vCPUs.", "PBEsol+U single point, 2 runs (18 atoms, 2×2×2 k-mesh, spin-polarised): 16 to 21 s each on 4 vCPUs (Intel Xeon).", "PBEsol+U search for the lowest filling of the orbitals (18 atoms, 2×2×2 k-mesh, spin-polarised, light settings): 2.9 min on 4 vCPUs (Intel Xeon).", "Together these used 81 vCPU-minutes."]}}